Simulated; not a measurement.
{"formula": "FePd4PtP", "space_group": "P4/mmm", "property": "plasma frequency and Fermi velocity", "method": {"name": "r²SCAN", "program": "The DFT code and BoltzTraP2 26.3.1", "known_error": "In our tests on 28 metals, its plasma frequencies missed the measured ones by 13% in the median and were mostly too high, most of all in the magnets Fe and FeSn, at 1.7 and 2.6 times the measured."}, "notes": ["BoltzTraP2 interpolated the bands from 270 irreducible k-points. The sums over the Fermi surface are at 300 K, without spin–orbit coupling. The plasma frequency is Drude's, unscreened. All electrons are taken to have one mean free path λ, which isn't calculated. Correlations that make electrons heavier are left out.", "These are the figures of the magnetic order that is given, and can change much with that order.", "The remaining notes are on the crystal's structure and ground state.", "r²SCAN puts the magnetic metals Cr, Fe and Co too low in energy beside many of their compounds, so one that has been made can seem unstable, most of all where that element is among its competing phases.", "A non-collinear magnetic order, of which none was calculated, may be lower.", "r²SCAN can give a metal moments that are too large, or that the real one lacks, and can choose the wrong order."], "structure": {"cell": {"a": 3.875, "c": 6.862}, "sites": [["Fe", "1a", 0, 0, 0], ["Pd", "4i", 0, 0.5, 0.2913], ["Pt", "1c", 0.5, 0.5, 0], ["P", "1d", 0.5, 0.5, 0.5]], "relaxed_in": "r²SCAN", "starting_structure": "a calculated one from the Open Quantum Materials Database"}, "values": {"plasma_frequency_eV": 3.11, "rms_fermi_velocity_1e5_m_per_s": 4.6, "resistivity_times_mean_free_path_1e-16_ohm_m2": 25.7, "lowest_plasma_frequency_eV": 2.61, "highest_plasma_frequency_eV": 3.33, "resistivity_times_mean_free_path_along_best_axis_1e-16_ohm_m2": 21.0, "resistivity_times_mean_free_path_along_worst_axis_1e-16_ohm_m2": 46.1}, "ground_state": {"method": "r²SCAN", "program": "dft", "energy_above_hull_meV_per_atom": 2, "magnetic_order": "antiferromagnetic"}, "notes_on_the_results": {"notes": ["The plasma frequency is 3.33 eV in the ab plane and 2.61 along c, with a root mean square of 3.11. On their own k-mesh, these sums have 0.26 states per eV and atom at the Fermi level.", "The resistivity times λ is 21.0 × 10⁻¹⁶ Ω m² in the ab plane and 46.1 along c, with a harmonic mean of 25.7."]}, "run_times": {"this_property": ["r²SCAN single point with band energies, 5 runs (14 atoms, 486 k-points, spin-polarised): from 19 s (bands at 56 k-points) to 61 s (bands at 320 k-points) on 16 vCPUs (AMD EPYC), summing to 3.2 min.", "BoltzTraP2, band interpolation and Boltzmann transport, 3 runs (14 atoms, 14 bands): from 7 s (110 irreducible k-points) to 8 s (270 irreducible k-points) on 4 vCPUs (AMD EPYC), summing to 23 s.", "Together these used 52 vCPU-minutes."]}}